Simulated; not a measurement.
{"material": "amorphous B₂O₃ on InAs", "family": "amorphous insulators on silicon, germanium and other cubic channels", "design": {"channel": "InAs", "host": "B", "guest": null, "share": 0.2, "nitrogen": 0}, "what": "one periodic stack of amorphous B₂O₃ and InAs(001), with two interfaces", "formula": "In48As40B78O129", "method": "A stack is periodic, with two abrupt interfaces on InAs(001), and has no native oxide, interlayer, hydrogen or fixed charge. Both of the channel's faces end in In. The insulator has just enough extra anions to take the electrons of the faces' cut bonds. The insulator was melted and quenched between the faces by the learned potential PET-MAD, with every mass set to 25 u, under restraints that keep the channel whole, its back bonds free of anions, the anions apart and the film unpolarised. Then r²SCAN relaxed it for up to about eight steps at one k-point, with the channel's inner planes held, and lined up the two sides by the potentials at their atoms. The insulator's edges are medians over 6 cells of the glass alone, which PET-MAD quenched and r²SCAN relaxed. They are from PBE0 with 1/ε∞ of exact exchange, in one snapshot of PET-MAD's zero-point and 300 K vibrations. The channel's edges are HSE06's at r²SCAN's lattice, with the valence edge raised as spin–orbit coupling raises r²SCAN's. The code is our DFT code, but for the channel's lattice and spin–orbit shift and the glass's ε∞, which are VASP's.", "check_against_measurements": {"summary": "This method failed its check, against internal photoemission from one group on 12 channels and photoemission from seven groups on silicon. Between channels, a change in the insulator's conduction edge over the channel's valence edge was 0.68 eV off (root mean square), where 0.5 was allowed and predicting no change gives 0.70. A change of insulator was 0.69 eV off for electrons, against 0.64, and 0.87 for holes, against 0.92. Without silica, both were about twice as far off as predicting no change. Against internal photoemission, the conduction edges of insulators other than silica lay 0.5 eV too low on silicon, on average, and 0.5 eV too high on germanium. Barriers for holes were 0.7 eV too high on average, and Al₂O₃'s and HfO₂'s on silicon 0.9 to 2.3 eV too high. Nine of the alloy channels weren't compared, SiGe among them. The channel's gap, which the barrier for electrons subtracts, is unchecked, as are the density, the permittivity and the bonds.", "properties": {}}, "caveats": ["The potential feels no long-range field, and it sets where the ions near the interface end up, and so the interface's dipole. Melting eight pairs again in r²SCAN moved their mean barriers by up to 0.7 eV, and the standard errors leave that out.", "A stack has a gap if r²SCAN gives it over 0.3 eV at its one k-point. The others are averaged in, and the mean is unsound if they are the majority.", "By our own rule, a cell is partly crystallised if its cations' strongest Bragg peak is over half a perfect crystal's. Glassy ones have 0.15 to 0.4 of it, and some lie between.", "The hybrid's gaps of these glasses can miss those of real films by about 2 eV either way. Silica's is 9.9 eV against a measured 8.9 (Afanas'ev and Stesmans, 2000)."], "this_stack": {"electron_barrier_ev": 5.563, "hole_barrier_ev": 4.584, "r2scan_gap_at_one_k_point_ev": 1.386}, "mean_of_all_stacks": {"electron_barrier_ev": 5.715, "hole_barrier_ev": 4.433, "percent_with_a_gap": 90.0}, "partly_crystallised": false, "strongest_bragg_peak_of_the_cations": 0.114, "mean_atom_of_the_channel_faces": {"bonds_to_insulator_anions": 2.312, "bonds_to_insulator_cations": 0.25, "bonds_along_the_face": 0.0, "share_with_under_four_bonds": 0.062}, "largest_force_left_ev_angstrom": 0.141, "quench_ps": 14.4, "structure_from_learned_potential": {"lattice_angstrom": [[12.219, 0.0, 0.0], [0.0, 12.219, 0.0], [0.0, 0.0, 37.123]], "sites_fractional": [["In", 0.0254, 0.0122, 0.4112], ["In", 0.2578, 0.2686, 0.4087], ["In", 0.9977, 0.5055, 0.4133], ["In", 0.2334, 0.7304, 0.4043], ["In", 0.5353, 0.0261, 0.4127], ["In", 0.7512, 0.2631, 0.404], ["In", 0.4901, 0.5023, 0.4159], ["In", 0.7502, 0.7496, 0.4104], ["As", 0.122, 0.3821, 0.3702], ["As", 0.3851, 0.1298, 0.3734], ["As", 0.1273, 0.8768, 0.3672], ["As", 0.3798, 0.622, 0.3693], ["As", 0.6126, 0.3843, 0.3694], ["As", 0.8852, 0.125, 0.3714], ["As", 0.6274, 0.8794, 0.3703], ["As", 0.877, 0.626, 0.3699], ["In", 0.0026, 0.2514, 0.3289], ["In", 0.2566, 0.004, 0.3295], ["In", 0.9985, 0.7496, 0.3285], ["In", 0.2515, 0.5003, 0.3284], ["In", 0.502, 0.2523, 0.3285], ["In", 0.7546, 0.0015, 0.3297], ["In", 0.5028, 0.7538, 0.3293], ["In", 0.7497, 0.5015, 0.33], ["As", 0.125, 0.125, 0.288], ["As", 0.375, 0.375, 0.288], ["As", 0.125, 0.625, 0.288], ["As", 0.375, 0.875, 0.288], ["As", 0.625, 0.125, 0.288], ["As", 0.875, 0.375, 0.288], ["As", 0.625, 0.625, 0.288], ["As", 0.875, 0.875, 0.288], ["In", 0.0, 0.0, 0.2469], ["In", 0.25, 0.25, 0.2469], ["In", 0.0, 0.5, 0.2469], ["In", 0.25, 0.75, 0.2469], ["In", 0.5, 0.0, 0.2469], ["In", 0.75, 0.25, 0.2469], ["In", 0.5, 0.5, 0.2469], ["In", 0.75, 0.75, 0.2469], ["As", 0.125, 0.375, 0.2057], ["As", 0.375, 0.125, 0.2057], ["As", 0.125, 0.875, 0.2057], ["As", 0.375, 0.625, 0.2057], ["As", 0.625, 0.375, 0.2057], ["As", 0.875, 0.125, 0.2057], ["As", 0.625, 0.875, 0.2057], ["As", 0.875, 0.625, 0.2057], ["In", 0.0, 0.25, 0.1646], ["In", 0.25, 0.0, 0.1646], ["In", 0.0, 0.75, 0.1646], ["In", 0.25, 0.5, 0.1646], ["In", 0.5, 0.25, 0.1646], ["In", 0.75, 0.0, 0.1646], ["In", 0.5, 0.75, 0.1646], ["In", 0.75, 0.5, 0.1646], ["As", 0.125, 0.125, 0.1234], ["As", 0.375, 0.375, 0.1234], ["As", 0.125, 0.625, 0.1234], ["As", 0.375, 0.875, 0.1234], ["As", 0.625, 0.125, 0.1234], ["As", 0.875, 0.375, 0.1234], ["As", 0.625, 0.625, 0.1234], ["As", 0.875, 0.875, 0.1234], ["In", 0.001, 0.0004, 0.0833], ["In", 0.2516, 0.2499, 0.0822], ["In", 0.0057, 0.4944, 0.0819], ["In", 0.2458, 0.7504, 0.0836], ["In", 0.5045, 0.9984, 0.083], ["In", 0.7512, 0.2499, 0.0831], ["In", 0.4953, 0.5048, 0.0818], ["In", 0.7473, 0.7521, 0.084], ["As", 0.1311, 0.3751, 0.0381], ["As", 0.3926, 0.1352, 0.0442], ["As", 0.1392, 0.8867, 0.0426], ["As", 0.3518, 0.6165, 0.0424], ["As", 0.6391, 0.3882, 0.0441], ["As", 0.8708, 0.1201, 0.0419], ["As", 0.6224, 0.8694, 0.0416], ["As", 0.8815, 0.6319, 0.0435], ["In", 0.027, 0.2155, 0.0062], ["In", 0.2881, 0.0008, 0.0021], ["In", 0.9787, 0.7924, 0.0111], ["In", 0.2805, 0.4661, 0.9929], ["In", 0.4917, 0.2906, 0.0049], ["In", 0.767, 0.9726, 0.002], ["In", 0.469, 0.7574, 0.0069], ["In", 0.7335, 0.5442, 0.0038], ["O", 0.6041, 0.476, 0.5591], ["O", 0.0712, 0.7393, 0.8513], ["O", 0.5296, 0.2205, 0.4994], ["B", 0.0239, 0.8284, 0.6548], ["O", 0.3503, 0.8173, 0.5651], ["B", 0.1801, 0.2771, 0.8131], ["B", 0.2739, 0.0756, 0.9203], ["O", 0.9943, 0.408, 0.4608], ["O", 0.6266, 0.1524, 0.7407], ["B", 0.0066, 0.5234, 0.6554], ["O", 0.9364, 0.7945, 0.6346], ["O", 0.5385, 0.4342, 0.6899], ["B", 0.2784, 0.4487, 0.7989], ["O", 0.3859, 0.8809, 0.984], ["O", 0.0985, 0.8998, 0.8168], ["O", 0.0283, 0.423, 0.641], ["O", 0.0089, 0.9135, 0.6778], ["B", 0.0759, 0.7907, 0.819], ["O", 0.5618, 0.7394, 0.826], ["O", 0.2675, 0.9618, 0.4486], ["O", 0.1471, 0.0907, 0.9852], ["O", 0.6283, 0.6443, 0.4276], ["B", 0.7994, 0.2093, 0.7951], ["B", 0.4494, 0.2245, 0.6473], ["O", 0.1728, 0.0608, 0.843], ["O", 0.7637, 0.3076, 0.7824], ["B", 0.841, 0.2473, 0.6066], ["O", 0.4018, 0.6562, 0.894], ["O", 0.1589, 0.9096, 0.7192], ["O", 0.1081, 0.657, 0.7321], ["O", 0.6634, 0.6498, 0.5423], ["O", 0.7241, 0.4977, 0.7839], ["B", 0.7339, 0.5252, 0.7484], ["B", 0.8384, 0.1761, 0.489], ["B", 0.4839, 0.6613, 0.8217], ["O", 0.0471, 0.1393, 0.5613], ["O", 0.3756, 0.5586, 0.5892], ["O", 0.7463, 0.003, 0.7268], ["B", 0.2748, 0.3613, 0.5232], ["B", 0.74, 0.4008, 0.8013], ["O", 0.3754, 0.3818, 0.7181], ["B", 0.0845, 0.68, 0.4644], ["B", 0.083, 0.1277, 0.8428], ["B", 0.2881, 0.8759, 0.4716], ["O", 0.4117, 0.6825, 0.7945], ["O", 0.6788, 0.8834, 0.8413], ["B", 0.993, 0.3991, 0.6067], ["B", 0.2157, 0.7762, 0.6303], ["B", 0.3306, 0.8961, 0.5906], ["O", 0.7829, 0.6233, 0.7415], ["O", 0.7227, 0.616, 0.4821], ["B", 0.4283, 0.0252, 0.7189], ["O", 0.078, 0.0775, 0.7007], ["B", 0.6488, 0.4189, 0.6927], ["B", 0.2774, 0.6706, 0.4839], ["O", 0.2595, 0.6763, 0.623], ["O", 0.2154, 0.6458, 0.8809], ["B", 0.7016, 0.77, 0.6691], ["B", 0.4174, 0.5605, 0.8744], ["O", 0.0518, 0.7352, 0.7877], ["O", 0.0589, 0.1555, 0.6248], ["B", 0.6708, 0.0845, 0.4612], ["O", 0.8871, 0.1497, 0.5982], ["B", 0.7663, 0.451, 0.8669], ["O", 0.1611, 0.6739, 0.4904], ["O", 0.1088, 0.6355, 0.4301], ["O", 0.9287, 0.6948, 0.7086], ["O", 0.3296, 0.4153, 0.5502], ["B", 0.8206, 0.6657, 0.7099], ["O", 0.7516, 0.6757, 0.6807], ["O", 0.2233, 0.0381, 0.7632], ["O", 0.096, 0.2346, 0.8332], ["B", 0.6527, 0.7739, 0.843], ["O", 0.8533, 0.1994, 0.8269], ["O", 0.407, 0.3221, 0.6582], ["O", 0.8774, 0.8725, 0.9793], ["B", 0.3039, 0.4662, 0.4641], ["O", 0.3065, 0.3183, 0.9176], ["O", 0.5004, 0.2902, 0.7568], ["O", 0.8868, 0.6735, 0.8927], ["O", 0.8492, 0.6074, 0.5283], ["B", 0.3058, 0.6538, 0.7883], ["B", 0.6868, 0.4829, 0.9301], ["O", 0.0199, 0.6135, 0.5569], ["O", 0.5681, 0.5026, 0.4647], ["O", 0.0414, 0.5679, 0.8799], ["B", 0.2432, 0.9651, 0.7359], ["O", 0.3252, 0.9939, 0.9032], ["B", 0.1088, 0.652, 0.8706], ["O", 0.8533, 0.8464, 0.439], ["O", 0.0516, 0.4317, 0.5773], ["O", 0.499, 0.0088, 0.6911], ["O", 0.4591, 0.4639, 0.9902], ["B", 0.5429, 0.2575, 0.5296], ["O", 0.0333, 0.5406, 0.6903], ["O", 0.4145, 0.1665, 0.6183], ["O", 0.9852, 0.0831, 0.8534], ["O", 0.6174, 0.7664, 0.6453], ["O", 0.2345, 0.1058, 0.6048], ["B", 0.9983, 0.1458, 0.594], ["B", 0.222, 0.1496, 0.7598], ["O", 0.8421, 0.8524, 0.8742], ["O", 0.2042, 0.3852, 0.817], ["O", 0.2516, 0.4092, 0.4908], ["B", 0.5219, 0.1861, 0.7464], ["O", 0.8486, 0.3937, 0.421], ["O", 0.7045, 0.4571, 0.7215], ["O", 0.1661, 0.1158, 0.4277], ["O", 0.301, 0.8881, 0.5077], ["B", 0.7195, 0.0927, 0.7469], ["O", 0.336, 0.1426, 0.9424], ["O", 0.9841, 0.7285, 0.4685], ["B", 0.168, 0.1445, 0.631], ["O", 0.2599, 0.8733, 0.6184], ["B", 0.2993, 0.5097, 0.5673], ["B", 0.0819, 0.9655, 0.6996], ["B", 0.9295, 0.5766, 0.8801], ["O", 0.253, 0.8881, 0.8543], ["O", 0.7557, 0.1026, 0.4851], ["O", 0.5781, 0.484, 0.9414], ["O", 0.2689, 0.1305, 0.4815], ["O", 0.8679, 0.6907, 0.5863], ["O", 0.6548, 0.1501, 0.4305], ["O", 0.7208, 0.7036, 0.8614], ["B", 0.1309, 0.7084, 0.7635], ["O", 0.6746, 0.0462, 0.6692], ["B", 0.9528, 0.8302, 0.4543], ["O", 0.7364, 0.8645, 0.6847], ["O", 0.2432, 0.2561, 0.5291], ["O", 0.2581, 0.5582, 0.7999], ["B", 0.362, 0.6456, 0.6121], ["B", 0.1998, 0.1856, 0.5043], ["O", 0.3297, 0.2953, 0.9813], ["O", 0.7978, 0.0307, 0.8512], ["O", 0.198, 0.5535, 0.5628], ["O", 0.0261, 0.1962, 0.9512], ["O", 0.9034, 0.165, 0.5187], ["B", 0.9225, 0.6949, 0.6188], ["B", 0.1098, 0.1245, 0.9511], ["O", 0.1621, 0.0858, 0.9207], ["O", 0.4734, 0.569, 0.8428], ["B", 0.8163, 0.743, 0.8765], ["B", 0.6239, 0.5836, 0.5687], ["B", 0.5338, 0.5262, 0.9721], ["B", 0.6303, 0.1344, 0.9583], ["B", 0.6798, 0.3323, 0.6339], ["O", 0.2777, 0.5023, 0.9398], ["O", 0.6096, 0.6203, 0.6027], ["O", 0.7349, 0.2506, 0.6166], ["O", 0.436, 0.1137, 0.7415], ["O", 0.6981, 0.4501, 0.8955], ["B", 0.2313, 0.0676, 0.4533], ["O", 0.2362, 0.2148, 0.7888], ["O", 0.24, 0.7284, 0.7717], ["B", 0.1629, 0.1502, 0.6972], ["B", 0.3219, 0.2548, 0.9469], ["O", 0.3434, 0.4059, 0.4348], ["B", 0.6375, 0.5869, 0.4595], ["B", 0.0111, 0.1593, 0.527], ["O", 0.3673, 0.4066, 0.7817], ["O", 0.6922, 0.052, 0.9576], ["B", 0.5599, 0.6931, 0.6248], ["O", 0.602, 0.9974, 0.4629], ["O", 0.5771, 0.6224, 0.9866], ["O", 0.5702, 0.2177, 0.9599], ["B", 0.2894, 0.8969, 0.889], ["B", 0.1741, 0.9511, 0.838], ["O", 0.3767, 0.4628, 0.885], ["O", 0.1228, 0.7775, 0.6505], ["O", 0.8984, 0.3429, 0.6019], ["B", 0.5855, 0.3869, 0.5795], ["O", 0.5384, 0.1847, 0.6662], ["B", 0.4419, 0.3783, 0.6883], ["O", 0.3187, 0.5767, 0.4637], ["B", 0.91, 0.6353, 0.5574], ["B", 0.3301, 0.7994, 0.5294], ["O", 0.7891, 0.1174, 0.7741], ["O", 0.8532, 0.2585, 0.4641], ["B", 0.7748, 0.9233, 0.8557], ["B", 0.0215, 0.6324, 0.7111], ["O", 0.2959, 0.7728, 0.4562], ["B", 0.9032, 0.3553, 0.4513], ["O", 0.7085, 0.3615, 0.6679], ["O", 0.0899, 0.167, 0.5008], ["B", 0.7172, 0.9702, 0.6929], ["O", 0.5572, 0.2894, 0.5628], ["B", 0.8799, 0.1033, 0.8439], ["B", 0.5711, 0.0809, 0.675], ["B", 0.0899, 0.532, 0.5658], ["O", 0.3454, 0.951, 0.7221], ["O", 0.9577, 0.5986, 0.6332], ["O", 0.8703, 0.4926, 0.8669], ["O", 0.3836, 0.9948, 0.59], ["O", 0.0278, 0.9139, 0.4553], ["O", 0.4486, 0.6983, 0.6278], ["O", 0.2091, 0.1701, 0.6644], ["B", 0.7432, 0.6234, 0.5178], ["O", 0.7286, 0.3973, 0.8375], ["O", 0.3383, 0.6973, 0.5155], ["B", 0.3452, 0.0898, 0.6052], ["O", 0.2079, 0.1987, 0.7267], ["B", 0.3181, 0.4322, 0.9151], ["B", 0.4113, 0.359, 0.7524], ["O", 0.7711, 0.5045, 0.9525], ["O", 0.5989, 0.387, 0.6159], ["B", 0.3005, 0.7023, 0.8951], ["O", 0.2943, 0.8055, 0.9096]]}, "structure_after_r2scan": {"lattice_angstrom": [[12.219, 0.0, 0.0], [0.0, 12.219, 0.0], [0.0, 0.0, 37.123]], "sites_fractional": [["In", 0.024, 0.0123, 0.4124], ["In", 0.2532, 0.2625, 0.4101], ["In", 0.9944, 0.4987, 0.4124], ["In", 0.2318, 0.7308, 0.4047], ["In", 0.5231, 0.0234, 0.4107], ["In", 0.7461, 0.2572, 0.402], ["In", 0.4858, 0.4966, 0.4124], ["In", 0.7525, 0.7491, 0.4102], ["As", 0.1206, 0.3771, 0.3705], ["As", 0.3775, 0.129, 0.3722], ["As", 0.1257, 0.8779, 0.3679], ["As", 0.3754, 0.6234, 0.3684], ["As", 0.6111, 0.3814, 0.3677], ["As", 0.8839, 0.1214, 0.3716], ["As", 0.6262, 0.8801, 0.3709], ["As", 0.8769, 0.6247, 0.3697], ["In", 1.0, 0.2495, 0.329], ["In", 0.2538, 0.0022, 0.3291], ["In", 0.9984, 0.7495, 0.3288], ["In", 0.2487, 0.4986, 0.3288], ["In", 0.4986, 0.2492, 0.328], ["In", 0.7527, 0.0002, 0.3297], ["In", 0.5027, 0.7536, 0.3296], ["In", 0.7492, 0.5017, 0.3299], ["As", 0.125, 0.125, 0.288], ["As", 0.375, 0.375, 0.288], ["As", 0.125, 0.625, 0.288], ["As", 0.375, 0.875, 0.288], ["As", 0.625, 0.125, 0.288], ["As", 0.875, 0.375, 0.288], ["As", 0.625, 0.625, 0.288], ["As", 0.875, 0.875, 0.288], ["In", 0.0, 0.0, 0.2469], ["In", 0.25, 0.25, 0.2469], ["In", 0.0, 0.5, 0.2469], ["In", 0.25, 0.75, 0.2469], ["In", 0.5, 0.0, 0.2469], ["In", 0.75, 0.25, 0.2469], ["In", 0.5, 0.5, 0.2469], ["In", 0.75, 0.75, 0.2469], ["As", 0.125, 0.375, 0.2057], ["As", 0.375, 0.125, 0.2057], ["As", 0.125, 0.875, 0.2057], ["As", 0.375, 0.625, 0.2057], ["As", 0.625, 0.375, 0.2057], ["As", 0.875, 0.125, 0.2057], ["As", 0.625, 0.875, 0.2057], ["As", 0.875, 0.625, 0.2057], ["In", 0.0, 0.25, 0.1646], ["In", 0.25, 0.0, 0.1646], ["In", 0.0, 0.75, 0.1646], ["In", 0.25, 0.5, 0.1646], ["In", 0.5, 0.25, 0.1646], ["In", 0.75, 0.0, 0.1646], ["In", 0.5, 0.75, 0.1646], ["In", 0.75, 0.5, 0.1646], ["As", 0.125, 0.125, 0.1234], ["As", 0.375, 0.375, 0.1234], ["As", 0.125, 0.625, 0.1234], ["As", 0.375, 0.875, 0.1234], ["As", 0.625, 0.125, 0.1234], ["As", 0.875, 0.375, 0.1234], ["As", 0.625, 0.625, 0.1234], ["As", 0.875, 0.875, 0.1234], ["In", 0.9999, 0.0005, 0.083], ["In", 0.252, 0.2485, 0.082], ["In", 0.0042, 0.4958, 0.0812], ["In", 0.2476, 0.7494, 0.0832], ["In", 0.5052, 0.9968, 0.0826], ["In", 0.7497, 0.2511, 0.0828], ["In", 0.4936, 0.5057, 0.0803], ["In", 0.7485, 0.7497, 0.083], ["As", 0.1275, 0.3696, 0.0368], ["As", 0.3885, 0.1298, 0.0432], ["As", 0.1395, 0.8874, 0.0428], ["As", 0.3428, 0.61, 0.0413], ["As", 0.6352, 0.3837, 0.042], ["As", 0.8648, 0.1157, 0.0416], ["As", 0.6188, 0.8638, 0.0404], ["As", 0.8772, 0.6263, 0.0403], ["In", 0.0196, 0.2105, 0.0055], ["In", 0.2833, 0.9988, 0.9995], ["In", 0.9814, 0.7901, 0.011], ["In", 0.2705, 0.4446, 0.9882], ["In", 0.4867, 0.2808, 0.0028], ["In", 0.7651, 0.9661, 0.0012], ["In", 0.4604, 0.7529, 0.0066], ["In", 0.7269, 0.5374, 0.9998], ["O", 0.5762, 0.5186, 0.5533], ["O", 0.0355, 0.6754, 0.8422], ["O", 0.4539, 0.2892, 0.4946], ["B", 0.9749, 0.786, 0.6533], ["O", 0.307, 0.7902, 0.5693], ["B", 0.1409, 0.2302, 0.8108], ["B", 0.2503, 0.0519, 0.9172], ["O", 0.9726, 0.415, 0.4628], ["O", 0.5747, 0.073, 0.7424], ["B", 0.9707, 0.4829, 0.6451], ["O", 0.8901, 0.7562, 0.6313], ["O", 0.5155, 0.3947, 0.7005], ["B", 0.2457, 0.399, 0.7965], ["O", 0.3795, 0.8764, 0.982], ["O", 0.0583, 0.8491, 0.8141], ["O", 0.9904, 0.3902, 0.6256], ["O", 0.9572, 0.869, 0.6768], ["B", 0.0413, 0.7387, 0.8125], ["O", 0.544, 0.6922, 0.8075], ["O", 0.2637, 0.9594, 0.4538], ["O", 0.1381, 0.0863, 0.9841], ["O", 0.6174, 0.6433, 0.4163], ["B", 0.7523, 0.1906, 0.792], ["B", 0.4208, 0.1864, 0.6459], ["O", 0.1171, 0.0156, 0.8413], ["O", 0.7137, 0.2885, 0.7801], ["B", 0.7931, 0.2479, 0.5974], ["O", 0.3665, 0.6336, 0.8791], ["O", 0.1014, 0.8596, 0.72], ["O", 0.0771, 0.5937, 0.7268], ["O", 0.6393, 0.682, 0.529], ["O", 0.6855, 0.4794, 0.7798], ["B", 0.7087, 0.5022, 0.7447], ["B", 0.7971, 0.1971, 0.4915], ["B", 0.4623, 0.6169, 0.8093], ["O", 0.0018, 0.146, 0.5635], ["O", 0.3389, 0.5442, 0.5872], ["O", 0.7303, 0.9771, 0.7232], ["B", 0.2332, 0.3653, 0.5156], ["B", 0.6984, 0.3842, 0.7987], ["O", 0.3538, 0.308, 0.717], ["B", 0.0736, 0.6749, 0.4613], ["B", 0.0309, 0.0862, 0.8388], ["B", 0.2752, 0.8686, 0.4755], ["O", 0.3828, 0.6304, 0.7837], ["O", 0.6453, 0.8455, 0.8249], ["B", 0.9477, 0.3885, 0.5909], ["B", 0.1729, 0.7414, 0.6329], ["B", 0.2861, 0.867, 0.5953], ["O", 0.755, 0.6013, 0.7376], ["O", 0.7102, 0.6512, 0.4706], ["B", 0.3757, 0.9686, 0.7158], ["O", 0.0346, 0.0302, 0.6987], ["B", 0.6246, 0.393, 0.6923], ["B", 0.2617, 0.6605, 0.4841], ["O", 0.2276, 0.6461, 0.6277], ["O", 0.1743, 0.6224, 0.8838], ["B", 0.6705, 0.7339, 0.669], ["B", 0.3905, 0.5333, 0.8641], ["O", 0.0194, 0.6914, 0.7795], ["O", 0.0117, 0.1181, 0.6262], ["B", 0.634, 0.1047, 0.4622], ["O", 0.8406, 0.1485, 0.6007], ["B", 0.7292, 0.4389, 0.8646], ["O", 0.1443, 0.6645, 0.4889], ["O", 0.1035, 0.633, 0.4273], ["O", 0.9048, 0.6421, 0.7005], ["O", 0.2884, 0.43, 0.5395], ["B", 0.7948, 0.6282, 0.7043], ["O", 0.7246, 0.6374, 0.6753], ["O", 0.1772, 0.9881, 0.7619], ["O", 0.0507, 0.1924, 0.8292], ["B", 0.6256, 0.7347, 0.8275], ["O", 0.8021, 0.1778, 0.8245], ["O", 0.4112, 0.2933, 0.6563], ["O", 0.8792, 0.8698, 0.9793], ["B", 0.2907, 0.4606, 0.4593], ["O", 0.2946, 0.2936, 0.9129], ["O", 0.4593, 0.2194, 0.7619], ["O", 0.8405, 0.6605, 0.8902], ["O", 0.8268, 0.6324, 0.5192], ["B", 0.2756, 0.6009, 0.7819], ["B", 0.6616, 0.4683, 0.9284], ["O", 0.9861, 0.6295, 0.5545], ["O", 0.5626, 0.5191, 0.4612], ["O", 0.9974, 0.5522, 0.889], ["B", 0.1901, 0.9146, 0.7345], ["O", 0.2924, 0.967, 0.8988], ["B", 0.07, 0.6188, 0.8718], ["O", 0.8537, 0.8571, 0.4357], ["O", 0.9997, 0.4386, 0.5631], ["O", 0.4489, 0.9491, 0.6891], ["O", 0.4441, 0.4554, 0.9939], ["B", 0.4843, 0.3164, 0.5247], ["O", 0.0093, 0.4918, 0.6791], ["O", 0.3661, 0.1483, 0.6167], ["O", 0.9292, 0.0462, 0.847], ["O", 0.5868, 0.7407, 0.6458], ["O", 0.1899, 0.0785, 0.6045], ["B", 0.9511, 0.1358, 0.5961], ["B", 0.1778, 0.0997, 0.7596], ["O", 0.7855, 0.8325, 0.869], ["O", 0.1684, 0.3378, 0.8142], ["O", 0.2252, 0.3924, 0.4798], ["B", 0.4747, 0.1179, 0.7479], ["O", 0.8489, 0.3858, 0.4166], ["O", 0.698, 0.4309, 0.7165], ["O", 0.1657, 0.1138, 0.4314], ["O", 0.2789, 0.8736, 0.512], ["B", 0.6848, 0.0545, 0.745], ["O", 0.3196, 0.1174, 0.9378], ["O", 0.9734, 0.7251, 0.4633], ["B", 0.1218, 0.1104, 0.6313], ["O", 0.2124, 0.8419, 0.6219], ["B", 0.2597, 0.5098, 0.5634], ["B", 0.0307, 0.9186, 0.699], ["B", 0.8872, 0.5607, 0.8823], ["O", 0.2076, 0.8502, 0.854], ["O", 0.704, 0.1363, 0.4893], ["O", 0.5583, 0.4626, 0.9442], ["O", 0.2278, 0.1141, 0.4918], ["O", 0.8156, 0.6577, 0.5829], ["O", 0.6407, 0.1498, 0.4275], ["O", 0.6896, 0.6718, 0.85], ["B", 0.0979, 0.6537, 0.7569], ["O", 0.6278, 0.9877, 0.669], ["B", 0.95, 0.8315, 0.4522], ["O", 0.7068, 0.8192, 0.6897], ["O", 0.188, 0.2701, 0.5271], ["O", 0.2307, 0.5096, 0.7977], ["B", 0.3284, 0.6211, 0.6139], ["B", 0.1529, 0.183, 0.5072], ["O", 0.3286, 0.2751, 0.9759], ["O", 0.7405, 0.0039, 0.8414], ["O", 0.1581, 0.5545, 0.5635], ["O", 0.0135, 0.1884, 0.9505], ["O", 0.859, 0.1812, 0.5216], ["B", 0.8734, 0.6582, 0.6151], ["B", 0.095, 0.1144, 0.9502], ["O", 0.1397, 0.068, 0.9197], ["O", 0.4557, 0.5347, 0.8343], ["B", 0.7712, 0.7209, 0.8699], ["B", 0.5917, 0.6293, 0.5573], ["B", 0.5185, 0.5141, 0.974], ["B", 0.6254, 0.1241, 0.9565], ["B", 0.6421, 0.3454, 0.6259], ["O", 0.278, 0.4803, 0.935], ["O", 0.5576, 0.6877, 0.5858], ["O", 0.6859, 0.2625, 0.6058], ["O", 0.3841, 0.0563, 0.7388], ["O", 0.6589, 0.4418, 0.8929], ["B", 0.2174, 0.0608, 0.4598], ["O", 0.1989, 0.1622, 0.7889], ["O", 0.2067, 0.6722, 0.7652], ["B", 0.1163, 0.1062, 0.6971], ["B", 0.3138, 0.231, 0.9423], ["O", 0.3391, 0.4074, 0.4302], ["B", 0.6262, 0.6027, 0.4507], ["B", 0.9663, 0.1662, 0.5292], ["O", 0.3322, 0.3551, 0.7788], ["O", 0.6876, 0.0422, 0.9566], ["B", 0.5219, 0.693, 0.6204], ["O", 0.5584, 0.0244, 0.4651], ["O", 0.5644, 0.612, 0.9856], ["O", 0.5648, 0.207, 0.9577], ["B", 0.2565, 0.8676, 0.8869], ["B", 0.1262, 0.9062, 0.8366], ["O", 0.3536, 0.4365, 0.8771], ["O", 0.074, 0.7347, 0.6495], ["O", 0.8521, 0.3356, 0.5843], ["B", 0.5567, 0.4307, 0.5741], ["O", 0.4927, 0.1239, 0.6651], ["B", 0.4277, 0.3314, 0.6907], ["O", 0.3054, 0.5696, 0.4635], ["B", 0.8741, 0.6386, 0.5522], ["B", 0.3016, 0.7812, 0.5327], ["O", 0.7512, 0.1024, 0.7694], ["O", 0.8241, 0.2701, 0.4646], ["B", 0.7255, 0.8946, 0.8453], ["B", 0.996, 0.5772, 0.7027], ["O", 0.2846, 0.7678, 0.4584], ["B", 0.8863, 0.359, 0.4508], ["O", 0.6654, 0.3483, 0.6615], ["O", 0.0434, 0.1633, 0.5025], ["B", 0.6866, 0.9275, 0.6935], ["O", 0.5155, 0.3371, 0.5577], ["B", 0.8255, 0.0758, 0.838], ["B", 0.5232, 0.0201, 0.674], ["B", 0.0492, 0.5395, 0.56], ["O", 0.2878, 0.8995, 0.7176], ["O", 0.91, 0.5606, 0.6274], ["O", 0.8345, 0.4767, 0.8662], ["O", 0.3416, 0.9643, 0.5961], ["O", 0.0287, 0.9108, 0.4559], ["O", 0.4177, 0.6665, 0.6303], ["O", 0.1637, 0.1322, 0.6649], ["B", 0.7238, 0.6536, 0.5073], ["O", 0.6932, 0.3856, 0.8349], ["O", 0.3167, 0.6821, 0.5171], ["B", 0.3011, 0.0635, 0.6066], ["O", 0.157, 0.1526, 0.7276], ["B", 0.3071, 0.407, 0.9096], ["B", 0.3791, 0.2941, 0.7529], ["O", 0.7522, 0.4925, 0.9477], ["O", 0.5818, 0.4268, 0.6099], ["B", 0.2689, 0.6756, 0.8901], ["O", 0.2743, 0.7765, 0.9071]]}, "definitions": "The barrier for holes is the channel's valence edge less the insulator's, and that for electrons is the insulator's conduction edge less the channel's. By our own rule, the glass's valence edge passes over one filled level for every 20 anions, which in oxides usually puts it 0.2 to 0.7 eV under the highest, and with nitrogen can put it further. Its conduction edge passes over up to as many empty levels that are spread over fewer than ten atoms.", "run_times": ["r²SCAN and HSE06 on the channel's crystal in our DFT code (8 atoms): 52 s on 16 vCPUs (AMD EPYC).", "melt, quench and vibrations of the glass with PET-MAD, 6 runs (130 atoms): 1,594 to 1,760 s each on 4 vCPUs (Intel Xeon).", "r²SCAN relaxation of the glass in our DFT code, 6 runs (130 atoms): 505 to 1,236 s each on 16 vCPUs (AMD EPYC, Intel Xeon).", "levels of the glass in our DFT code, once with HSE06 and twice with dielectric-dependent PBE0, 6 runs (130 atoms): 222 to 370 s each on 16 vCPUs (AMD EPYC, Intel Xeon).", "melt and quench of the insulator on the channel with PET-MAD, 10 runs (295 atoms): 1,273 to 2,359 s each on 16 vCPUs (AMD EPYC, Intel Xeon).", "r²SCAN relaxation of the stack in our DFT code, 10 runs (295 atoms): 361 to 759 s each on 16 vCPUs (Intel Xeon)."]}